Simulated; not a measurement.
{"formula": "CsGaHP3O10", "space_group": "Pca2_1", "property": "Bader charges", "method": {"name": "r²SCAN, with Bader's analysis of the density", "program": "our DFT code", "known_error": "In our tests on over 100 crystals, our DFT code's and VASP's mean charges of an element differed by 0.01 e in the median, and by about 0.3 e at most, in perchlorates, where our DFT code's match a calculation with all the electrons."}, "notes": ["Sites are numbered by element in the order of the structure's list, and are given only where an element's atoms differ by 0.05 e or more.", "A Bader charge is not an oxidation state: in a salt it's usually smaller, and in an alloy it also counts how the atoms share the space.", "Our own script averages the atoms' charges, and gives any maximum of the density on a bond between two like atoms of a non-metal or metalloid to those atoms.", "The remaining notes are on the crystal's structure and ground state.", "The gap in r²SCAN is typically 20 to 30% too narrow, by our tests."], "values": {"mean_charges_e": {"Cs": 0.93, "Ga": 2.14, "H": 0.67, "P": 3.89, "O": -1.54}, "charges_of_unlike_sites_e": {"O1": -1.61, "O2": -1.52, "O3": -1.5, "O4": -1.61, "O5": -1.52, "O6": -1.53, "O7": -1.53, "O8": -1.53, "O9": -1.54, "O10": -1.53}, "mean_basin_volumes_Å3": {"Cs": 38.4, "Ga": 6.6, "H": 1.2, "P": 2.8, "O": 16.5}}, "structure": {"cell": {"a": 11.796, "b": 4.976, "c": 15.749}, "sites": [["Cs", "4a", 0.1205, 0.0278, 0], ["Ga", "4a", 0.1847, 0.0007, 0.2656], ["H", "4a", 0.1352, 0.4874, 0.5091], ["P", "4a", 0.0663, 0.7589, 0.7603], ["P", "4a", 0.0983, 0.5063, 0.3736], ["P", "4a", 0.2384, 0.5, 0.6514], ["O", "4a", 0.0216, 0.5477, 0.8285], ["O", "4a", 0.0308, 0.0827, 0.2259], ["O", "4a", 0.0662, 0.4495, 0.4677], ["O", "4a", 0.1123, 0.5778, 0.6864], ["O", "4a", 0.1245, 0.801, 0.3636], ["O", "4a", 0.1603, 0.9105, 0.803], ["O", "4a", 0.1768, 0.6821, 0.1947], ["O", "4a", 0.1872, 0.3156, 0.3408], ["O", "4a", 0.2325, 0.5454, 0.5567], ["O", "4a", 0.2459, 0.2042, 0.1711]], "relaxed_in": "r²SCAN", "starting_structure": "a calculated one from the Materials Project"}, "ground_state": {"method": "r²SCAN", "program": "our DFT code", "energy_above_hull_meV_per_atom": 0, "magnetic_order": "none"}, "notes_on_the_results": {"notes": ["The basins leave out 5% of the cell, where the density is under 0.001 electrons per bohr³."]}, "run_times": {"this_property": ["Our DFT code, r²SCAN single point with Bader charges (64 atoms, 48 k-points): 1.7 min on 16 vCPUs (Intel Xeon)."]}}